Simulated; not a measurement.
{"formula": "ScIn2VO6", "space_group": "R3", "property": "band gap and magnetic moments under pressure", "method": {"name": "r²SCAN+U (U = 1 eV on V), from cells of slightly less and more volume with the shape and atoms relaxed, at 0 K", "program": "dft", "known_error": "In our tests of r²SCAN on nine mostly stiff crystals without moments, the gap's dE/d ln V was on average 1.0 eV from the measured one and its dE/dP 7 meV per GPa, though a soft crystal's error per GPa can be many times that, and those tests say nothing of a magnet's slopes."}, "notes": ["The remaining notes are on the crystal's structure and ground state.", "In our tests on oxides, the gap in r²SCAN with a U missed measured ones by 0.5 eV on average, and was about as often too wide as too narrow.", "r²SCAN+U can choose the wrong magnetic order, or give one to a crystal that really has none."], "values": {"gap_slope_with_pressure_meV_per_GPa": null, "gap_slope_with_log_volume_eV": null, "least_direct_gap_slope_with_log_volume_eV": null, "log_moment_slope_with_log_volume": null, "hydrostatic_bulk_modulus_GPa": null}, "structure": {"cell": {"a": 5.355, "c": 14.255}, "sites": [["Sc", "3a", 0, 0, 0], ["In", "3a", 0, 0, 0.2131], ["In", "3a", 0, 0, 0.7173], ["V", "3a", 0, 0, 0.5044], ["O", "9b", 0.015, 0.3774, 0.7698], ["O", "9b", 0.0203, 0.7165, 0.6004]], "relaxed_in": "r²SCAN+U (U = 1 eV on V)", "starting_structure": "a calculated one from the Alexandria database"}, "ground_state": {"method": "r²SCAN+U", "program": "dft", "energy_above_hull_meV_per_atom": 54, "band_gap_eV": 1.41, "magnetic_order": "antiferromagnetic"}, "notes_on_the_results": {"notes": ["Under pressure the cell's shape doesn't follow smoothly, so the numbers that follow may be far off, and don't count as results. With 2% less and more volume (steps of 0.02 in ln V), and the shape and atoms relaxed, in the same magnetic order, the pressure changes by +3.86 and −3.56 GPa, which is a bulk modulus of 185 GPa. Each 1% of volume changes a by 0.26% and c by 0.48%. The r²SCAN+U gap changes by −13 meV when squeezed and by +8 meV when stretched, so dE/d ln V is 0.52 eV and dE/dP is −2.8 meV per GPa. The least direct gap changes by −8 meV when squeezed and by +3 meV when stretched, so its dE/d ln V is 0.27 eV and its dE/dP is −1.4 meV per GPa. The integral of the spin density's size, which is 0.21 μB per atom, changes by −0.30% when squeezed and by +0.31% when stretched, so d ln m/d ln V is 0.15."]}, "run_times": {"this_property": ["r²SCAN+U relaxation in a fixed cell, 11 runs (20 atoms, 168 k-points, spin-polarised): from 73 s (3 steps) to 2.5 min (7 steps) on 16 vCPUs (AMD EPYC), summing to 19 min.", "r²SCAN+U single point with band energies, 3 runs (20 atoms, 168 k-points, bands at 65 k-points, spin-polarised): 36 to 62 s each on 16 vCPUs (AMD EPYC), summing to 2.3 min.", "Together these used 5.7 vCPU-hours."]}}